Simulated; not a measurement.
{"formula": "LiGdPtSn", "space_group": "F-43m", "property": "Mössbauer parameters", "of": {"nucleus": "119Sn"}, "method": {"name": "r²SCAN", "program": "dft", "known_error": "In our tests its isomer shifts missed 27 measured ones by 0.12 mm/s on average, and its splittings were typically a quarter off, and too large for tin(II)."}, "notes": ["The parameters are for atoms at rest. Velocities are for the γ ray of 23.87 keV. The splitting has the sign of eQVzz, for the excited level's tabulated quadrupole moment Q of −132 mb (Stone, IAEA, INDC(NDS)-0833, 2021).", "The hyperfine field rests on the calculated magnetic order, leaves out its orbital and dipolar parts, and isn't given as a value. At Sb in Pd₂MnSb it was 15% too large (Phys. Rev. C 13, OSTI 7362589).", "The isomer shift is against CaSnO₃ or SnO₂, from the density at the nucleus by a straight line that is fitted to the measured shifts of 27 sites. How well it ranks similar crystals hasn't been tested.", "Spin–orbit coupling is left out, which can move the gradients at and beside Gd, Pt and Sn. In our tests it moved some heavy elements' by next to nothing, and Bi's in Bi₂Se₃ by over half.", "The gradients are those of the magnetic state, whose order, uneven filling of the orbitals or slight distortion can give a site a gradient or an asymmetry that the structure's symmetry forbids.", "The remaining notes are on the crystal's structure and ground state.", "In an intermetallic compound, boride, carbide or silicide of a transition metal, the gap in r²SCAN can be too wide as well as too narrow.", "r²SCAN can choose the wrong magnetic order, or give one to a crystal that really has none."], "values": {"sites": {"Sn": {"isomer_shift_mm_per_s": 1.55, "quadrupole_splitting_mm_per_s": 0.0, "Vzz_1e21_V_per_m2": -0.026, "asymmetry": 0, "Vzz_axis": "along ⟨111⟩ (along its bonds to Li and Pt)", "contact_hyperfine_field_T": null}}}, "structure": {"cell": {"a": 6.743}, "sites": [["Li", "4a", 0, 0, 0], ["Gd", "4c", 0.25, 0.25, 0.25], ["Pt", "4b", 0.5, 0.5, 0.5], ["Sn", "4d", 0.75, 0.75, 0.75]], "relaxed_in": "r²SCAN", "starting_structure": "a calculated one from the Open Quantum Materials Database"}, "ground_state": {"method": "r²SCAN", "program": "dft", "energy_above_hull_meV_per_atom": 0, "magnetic_order": "antiferromagnetic"}, "notes_on_the_results": {"notes": ["At Sn the calculation gives a contact hyperfine field of size 5.8 T.", "By Löwdin's projections, Sn's valence shell holds 1.34 s and 3.25 p electrons, of which the p orbital along the axis of Vzz holds 1.08 electrons, and the two across it 1.08 each on average. These counts move charge from anions to cations, so they compare only between sites with like neighbours, and to about 0.03 electron. In our tests an imbalance of under 0.2 electron followed the gradient poorly. In a few test crystals an s electron was worth about +3.6 mm/s of shift, and a p electron −0.4.", "The structure's symmetry would allow no gradient at Sn, but the magnetic order, or a distortion too slight to be shown, breaks that symmetry."]}, "run_times": {"this_property": ["r²SCAN single point with electric field gradients (8 atoms, 256 k-points, spin-polarised): 55 s on 4 vCPUs (Intel Xeon).", "r²SCAN single point (8 atoms, 256 k-points, spin-polarised): 51 s on 4 vCPUs (Intel Xeon).", "Together these used 7.1 vCPU-minutes."]}}